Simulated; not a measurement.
{"formula": "Ba2SnBi2", "space_group": "Cmc2_1", "property": "refractive index and optical absorption", "method": {"name": "r²SCAN+rVV10 by independent particles, moved to HSE06's gap, without excitons, local fields, phonons or spin–orbit coupling", "program": "dft", "known_error": "In our test on PbTe, whose gap spin–orbit coupling nearly closes, this method falsely made it a solar cell of 28% efficiency."}, "notes": ["If p, d or f levels of Bi form a band edge, spin–orbit coupling mixes them, which can brighten a weak or forbidden transition, though not one that parity forbids, and can shrink the spread between polarisations.", "Coordinates of k are in the reciprocal axes of the conventional cell.", "The remaining notes are on the crystal's structure and ground state.", "Without spin–orbit coupling, the gap in r²SCAN+rVV10 of a compound of Pb, Bi or Po can be far wider than the real one, as it is in PbTe and Bi₂Te₃.", "With spin–orbit coupling a gap in r²SCAN+rVV10 is usually too narrow, so it needn't be nearer the real one than the gap without."], "caution": "Some of these results are doubtful; see the notes after them.", "structure": {"cell": {"a": 4.702, "b": 22.546, "c": 7.479}, "sites": [["Ba", "4a", 0, 0.0337, 0], ["Ba", "4a", 0, 0.1952, 0.3296], ["Sn", "4a", 0, 0.3927, 0.2105], ["Bi", "4a", 0, 0.1858, 0.8106], ["Bi", "4a", 0, 0.4205, 0.8276]], "relaxed_in": "r²SCAN+rVV10", "starting_structure": "a calculated one from the Alexandria database"}, "values": {"refractive_index_at_long_wavelengths": 4.01, "electronic_permittivity": 16.1, "refractive_index_at_589_nm": 4.16, "refractive_index_at_589_nm_by_polarisation": {"along a": 4.31, "along b": 3.88, "along c": 4.27}, "birefringence_at_long_wavelengths": 0.454, "birefringence_at_589_nm": 0.425, "abbe_number": null, "onset_of_direct_absorption_at_1_per_μm_eV": 0.61, "onset_above_band_gap_eV": 0.36, "onset_of_direct_absorption_at_10_per_μm_eV": 1.42, "direct_absorption_at_589_nm_per_μm": 44, "efficiency_of_an_ideal_solar_cell_0.5_μm_thick_by_direct_absorption_percent": 2.4}, "ground_state": {"method": "r²SCAN+rVV10", "program": "dft", "energy_above_hull_meV_per_atom": 36, "magnetic_order": "none"}, "notes_on_the_results": {"notes": ["Spin–orbit coupling takes much of HSE06's gap, so this spectrum, which lacks it, may be far from the real one.", "Every transition is moved up by 0.11 eV, which makes the least direct gap 0.60 eV, as in HSE06. The band gap in HSE06 is 0.24 eV, and without phonons nothing is absorbed between the two.", "The transition across r²SCAN+rVV10's least direct gap, at a point near k = (0, 1, 0.31), is weak: its Kane energy 2|p|²/m is 0.50 eV, as a mean over polarisations (0.00 along a, 1.5 along b and 0.00 along c). The first transition at that point whose mean Kane energy is 1 eV or more lies 0.96 eV higher.", "Some polarisation reaches 1 per μm at 0.60 eV, and at 0.73 eV all of them do, a spread of 0.13 eV. By axis, it is first reached at 0.73 eV along a, 0.60 eV along b and 0.73 eV along c.", "Up to 8 eV, the mean ε₂, smoothed by 0.1 eV, has a peak of 18 at 2.4 eV.", "Light of 589 nm lies above the direct gap, so the index there is the real part of a complex one, which we haven't tested and which can change fast with the wavelength. The mean index doesn't rise from 656 nm to 486, where it is 4.34 and 3.33, so it has no Abbe number.", "Sunlight (AM1.5G) offers 69.0 mA/cm² above the band gap of 0.24 eV, of which a film 500 nm thick on a mirror, with no reflection at its front, absorbs 61.8 by direct transitions. With only the radiative loss of a perfect absorber with that gap, a film's efficiency would be 2.4%.", "Spin–orbit coupling, which is left out, leaves little or no band gap, and may move the onsets too. A solar cell's efficiency could be far from this one.", "The onsets share the error of HSE06's gap. In our tests on 27 semiconductors to which it gave under 1 eV, HSE06 missed the measured gap by 0.2 eV on average.", "The remaining notes are on the crystal's structure and ground state.", "Spin–orbit coupling takes the ground state's density of states at the Fermi level from 0.00 to 0.03 per eV per atom."]}, "run_times": {"this_property": ["HSE06 single point with band energies, 3 runs (10 atoms, 36 k-points): from 24 s (bands at 7 k-points) to 49 s (bands at 6 k-points) on 16 vCPUs, summing to 99 s.", "r²SCAN+rVV10 single point with independent-particle optics (10 atoms, 135 k-points, 151 bands, k·p interpolation between the k-points): 3.6 min on 4 vCPUs (Intel Xeon).", "r²SCAN+rVV10 single point with independent-particle optics (10 atoms, 135 k-points, 1 k-point for the optics, 35 empty bands): 2.3 min on 4 vCPUs (Intel Xeon).", "Together these used 50 vCPU-minutes."]}}